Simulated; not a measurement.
{"formula": "LaIrO4", "space_group": "P2_1/c", "property": "Bader charges", "method": {"name": "r²SCAN, with Bader's analysis of the density", "program": "our DFT code", "known_error": "In our tests on over 100 crystals, our DFT code's and VASP's mean charges of an element differed by 0.01 e in the median, and by about 0.3 e at most, in perchlorates, where our DFT code's match a calculation with all the electrons."}, "notes": ["Sites are numbered by element in the order of the structure's list, and are given only where an element's atoms differ by 0.05 e or more.", "A Bader charge is not an oxidation state: in a salt it's usually smaller, and in an alloy it also counts how the atoms share the space.", "Our own script averages the atoms' charges, and gives any maximum of the density on a bond between two like atoms of a non-metal or metalloid to those atoms.", "Electrons between the atoms, as in an electride, count as an atom's unless the density has a maximum there.", "The values leave out spin–orbit coupling.", "The remaining notes are on the crystal's structure and ground state.", "Without a U, r²SCAN can turn an insulating oxide or halide with moments into a metal.", "The magnetic orders were compared without spin–orbit coupling, which is strong on Ir, and can change which is lowest.", "r²SCAN can give a metal moments that are too large, or that the real one lacks, and can choose the wrong order."], "caution": "The crystal's structure or ground state is in some doubt; see the notes after the results.", "structure": {"cell": {"a": 7.6, "b": 5.599, "c": 7.652, "beta": 101.92}, "sites": [["La", "4e", 0.1662, 0.226, 0.4069], ["Ir", "4e", 0.335, 0.7299, 0.2046], ["O", "4e", 0.117, 0.5264, 0.1749], ["O", "4e", 0.1762, 0.5054, 0.6347], ["O", "4e", 0.3331, 0.6555, 0.9524], ["O", "4e", 0.4511, 0.0751, 0.7875]], "relaxed_in": "r²SCAN", "starting_structure": "a calculated one from the Alexandria database"}, "values": {"mean_charges_e": {"La": 2.21, "Ir": 2.06, "O": -1.07}, "charges_of_unlike_sites_e": {"O1": -1.18, "O2": -1.12, "O3": -1.0, "O4": -0.97}, "mean_basin_volumes_Å3": {"La": 18.1, "Ir": 11.6, "O": 12.5}}, "ground_state": {"method": "r²SCAN", "program": "our DFT code", "energy_above_hull_meV_per_atom": 37, "magnetic_order": "antiferromagnetic", "kind_of_order_is_decided_in_this_method": false}, "notes_on_the_results": {"notes": ["The remaining notes are on the crystal's structure and ground state.", "The magnetic order is undecided, since the lowest states are too close to rank with confidence.", "Spin–orbit coupling takes the ground state's density of states at the Fermi level from 0.25 to 0.34 per eV per atom.", "By the formula's charges, its Ir has four 5d electrons, and in an octahedron spin–orbit coupling usually leaves such an ion with no moment (J = 0). So the real crystal may well have no moments on Ir, and no order of them. In our tests K₂OsBr₆ and Ba₂YIrO₆ kept their moments even with the coupling, though both are really non-magnetic (Warzanowski et al., doi:10.1103/PhysRevB.108.125120, 2023; and Hammerath et al., arXiv:1707.06027, 2017)."]}, "run_times": {"this_property": ["Our DFT code, r²SCAN single point with Bader charges (48 atoms, 168 k-points, spin-polarised): 2.2 min on 16 vCPUs (AMD EPYC)."]}}